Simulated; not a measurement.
{"formula": "CdTe", "space_group": "F-43m", "property": "band gap under pressure", "method": {"name": "r²SCAN+rVV10, from cells of slightly less and more volume with the shape and atoms relaxed, at 0 K", "program": "dft", "known_error": "In our tests of r²SCAN on nine mostly stiff crystals without moments, the gap's dE/d ln V was on average 1.0 eV from the measured one and its dE/dP 7 meV per GPa, though a soft crystal's error per GPa can be many times that."}, "notes": ["The slopes leave out spin–orbit coupling, which can change them.", "The remaining notes are on the crystal's structure and ground state.", "Without spin–orbit coupling, a narrow gap in r²SCAN+rVV10 of a compound of Sb, Te, Hg or Tl can be too wide as well as too narrow.", "With spin–orbit coupling a gap in r²SCAN+rVV10 is usually too narrow, so it needn't be nearer the real one than the gap without."], "structure": {"cell": {"a": 6.52}, "sites": [["Cd", "4a", 0, 0, 0], ["Te", "4c", 0.25, 0.25, 0.25]], "relaxed_in": "r²SCAN+rVV10", "starting_structure": "a measured one from the Crystallography Open Database"}, "values": {"gap_slope_with_pressure_meV_per_GPa": 75.3, "gap_slope_with_log_volume_eV": -3.2, "least_direct_gap_slope_with_log_volume_eV": -3.2, "hydrostatic_bulk_modulus_GPa": 42.5}, "measured": ["The measured bulk modulus is 42.4 GPa (quoted by Toher et al., arXiv:1611.05714, 2016).", "Crystals usually soften as they warm, so a modulus that is measured at room temperature tends to lie below the true one at 0 K.", "Measured: bulk modulus 42.1 GPa.", "Measured: bulk modulus 42.4 GPa (zincblende).", "Measured: pressure slope of the gap 80 meV/GPa (zincblende, direct gap).", "Measured: pressure slope of the gap 80 meV/GPa.", "Measured: pressure slope of the gap 80 meV/GPa (direct)."], "ground_state": {"method": "r²SCAN+rVV10", "program": "dft", "energy_above_hull_meV_per_atom": 0, "band_gap_eV": 1.17, "band_gap_with_spin_orbit_eV": 0.91, "magnetic_order": "none"}, "notes_on_the_results": {"notes": ["With 2% less and more volume (steps of 0.02 in ln V), and the shape and atoms relaxed, the pressure changes by +0.89 and −0.81 GPa, which is a bulk modulus of 42.5 GPa.", "The r²SCAN+rVV10 gap changes by +64 meV when squeezed and by −64 meV when stretched, so dE/d ln V is −3.20 eV and dE/dP is 75.3 meV per GPa.", "The gap stays direct, so the least direct gap has nearly the same slope."]}, "run_times": {"this_property": ["r²SCAN+rVV10 relaxation in a fixed cell, 3 runs (2 atoms, 8×8×8 k-mesh, 1 step): 5 to 6 s each on 4 vCPUs, summing to 16 s.", "r²SCAN+rVV10 single point with band energies, 3 runs (2 atoms, 5×5×5 k-mesh, bands at 32 k-points): 2 to 4 s each on 4 vCPUs (AMD EPYC), summing to 10 s.", "Together these used 1.7 vCPU-minutes."]}}